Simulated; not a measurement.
{"formula": "Ca2Ag5Ga3", "space_group": "Cmc2_1", "property": "electric field gradients and quadrupole couplings", "method": {"name": "r²SCAN", "program": "dft", "known_error": "In our tests on 74 crystals, 83 quadrupole couplings of various elements lay typically 10% from the measured ones, and within 25% four times in five, though small ones can be far off."}, "notes": ["The gradients are for atoms at rest. Vzz is the tensor's principal value of largest size. A coupling is the size of eQVzz/h, for the isotope's tabulated quadrupole moment Q (Stone, IAEA, INDC(NDS)-0833, 2021). A site's number counts its element's sites in the structure's order."], "caution": "Some of these results are doubtful; see the notes after them.", "values": {"sites": {"Ca1": {"Vzz_1e21_V_per_m2": -0.47, "asymmetry": 0.83, "isotope": "43Ca", "quadrupole_coupling_size_MHz": 0.459, "highest_NQR_line_MHz": 0.091}, "Ca2": {"Vzz_1e21_V_per_m2": 1.43, "asymmetry": 0.43, "isotope": "43Ca", "quadrupole_coupling_size_MHz": 1.41, "highest_NQR_line_MHz": 0.296}, "Ag1": {"Vzz_1e21_V_per_m2": 6.14, "asymmetry": 0.94}, "Ag2": {"Vzz_1e21_V_per_m2": 1.4, "asymmetry": 0.65}, "Ag3": {"Vzz_1e21_V_per_m2": 3.39, "asymmetry": 0.15}, "Ag4": {"Vzz_1e21_V_per_m2": -2.71, "asymmetry": 0.38}, "Ag5": {"Vzz_1e21_V_per_m2": -2.43, "asymmetry": 0.06}, "Ga1": {"Vzz_1e21_V_per_m2": 7.38, "asymmetry": 0.76, "Vzz_axis": "at 65° to its shortest bond (to Ag)", "isotope": "69Ga", "quadrupole_coupling_size_MHz": 30.5, "highest_NQR_line_MHz": 16.7}, "Ga2": {"Vzz_1e21_V_per_m2": 4.75, "asymmetry": 0.04, "Vzz_axis": "at 54° to its shortest bond (to Ag)", "isotope": "69Ga", "quadrupole_coupling_size_MHz": 19.7, "highest_NQR_line_MHz": 9.83}, "Ga3": {"Vzz_1e21_V_per_m2": 3.95, "asymmetry": 0.57, "Vzz_axis": "towards a neighbouring Ag", "isotope": "69Ga", "quadrupole_coupling_size_MHz": 16.4, "highest_NQR_line_MHz": 8.6}}}, "structure": {"cell": {"a": 4.578, "b": 24.418, "c": 7.129}, "sites": [["Ca", "4a", 0, 0.019, 0], ["Ca", "4a", 0, 0.3251, 0.0545], ["Ag", "4a", 0, 0.1016, 0.6836], ["Ag", "4a", 0, 0.1992, 0.9089], ["Ag", "4a", 0, 0.2213, 0.3085], ["Ag", "4a", 0, 0.3767, 0.487], ["Ag", "4a", 0, 0.4435, 0.8153], ["Ga", "4a", 0, 0.1144, 0.2876], ["Ga", "4a", 0, 0.2731, 0.6218], ["Ga", "4a", 0, 0.4508, 0.2019]], "relaxed_in": "r²SCAN", "starting_structure": "a calculated one from the Alexandria database"}, "ground_state": {"method": "r²SCAN", "program": "dft", "energy_above_hull_meV_per_atom": 76, "magnetic_order": "none"}, "notes_on_the_results": {"notes": ["By Löwdin's projections, Ga1's p orbital along the axis of Vzz holds 0.72 electrons, and the two across it 0.90 each on average; Ga2's p orbital along the axis of Vzz holds 0.81 electrons, and the two across it 0.94 each on average; Ga3's p orbital along the axis of Vzz holds 0.86 electrons, and the two across it 0.95 each on average. These counts move charge from anions to cations, so they compare only between sites with like neighbours, and to about 0.03 electron. In our tests an imbalance of under 0.2 electron followed the gradient poorly.", "At Ca1, Ca2, Ag1, Ag2, Ag3, Ag4 and Ag5, a coarser mesh of k-points may change the gradient by up to a quarter, or by 0.04 × 10²¹ V/m² where it is small.", "Where the asymmetry is near 1, Vzz's sign and axis say little."]}, "run_times": {"this_property": ["r²SCAN single point with electric field gradients, 2 runs (20 atoms): 92 s (288 k-points) and 1.7 min (480 k-points) on 16 vCPUs (Intel Xeon).", "r²SCAN single point (20 atoms, 288 k-points): 85 s on 16 vCPUs (Intel Xeon).", "Together these used 74 vCPU-minutes."]}}